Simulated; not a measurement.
{"formula": "Zn2Sn2As3N", "space_group": "C2", "property": "phonon spectrum", "method": {"name": "harmonic phonons by finite displacements in r²SCAN", "program": "The DFT code for the forces and phonopy 4.13 for the dynamical matrices, with our own scripts for the force constants, their interpolation and the sums", "known_error": "In our tests on crystals that r²SCAN makes metals without moments, the entropy at 298 K was typically 2% from the measured one and at worst 13% too low (13 crystals), the highest optical frequency at Γ, without any longitudinal shift, typically 4% and at worst 14% (14), and the zone's boundary wasn't tested. Those tests had phonopy's usual interpolation, and not this one, which hasn't been tested against measurement. It's least sure for the softest sound waves, which it can make too stiff or too soft, and so for the displacements, above all in layers, chains or molecules."}, "notes": ["The force constants are from frozen waves at 6 distinct wavevectors, on a superlattice that is at least 11 Å across.", "The electrons are smeared by 0.15 eV, which weakens any anomaly that comes from the Fermi surface.", "The sums over the modes are given whether or not the crystal survives to each temperature, and leave out anharmonicity, thermal expansion and the electrons' part.", "The k-points can move a metal's low modes far: in our tests a denser mesh raised one by half in one metal, and made a large imaginary one real in another.", "An instability that the Fermi surface causes between the calculated wavevectors could be missed, as could a weak one to a uniform strain.", "The Debye temperature is that of a Debye spectrum with the same mean frequency, and can lie far from the usual one, which rests on the sound waves.", "Wavevectors q are in the reciprocal axes of the conventional cell.", "The values leave out spin–orbit coupling."], "caution": "Some of these results are doubtful; see the notes after them.", "values": {"has_imaginary_modes": false, "highest_frequency_cm-1": 530, "optical_frequencies_at_gamma_cm-1": [74, 75, 101, 102, 106, 110, 166, 166, 193, 201, 205, 209, 223, 225, 227, 227, 237, 241, 458, 476, 510], "frequencies_at_zone_boundary_cm-1": {"q = (1/2, 1/2, 1/2)": [54, 58, 61, 62, 69, 75, 93, 106, 148, 156, 176, 185, 192, 205, 213, 220, 225, 227, 237, 240, 243, 462, 480, 516], "q = (1, 0, 1/2)": [55, 70, 76, 77, 87, 95, 100, 115, 131, 132, 154, 183, 188, 200, 207, 220, 223, 227, 232, 245, 256, 468, 487, 530], "q = (1/2, 1/2, 0)": [58, 64, 75, 79, 85, 97, 103, 114, 122, 143, 155, 177, 188, 205, 209, 218, 221, 228, 238, 247, 249, 468, 495, 522], "q = (1, 0, 0)": [58, 60, 66, 67, 74, 84, 94, 97, 123, 135, 180, 187, 191, 213, 216, 216, 226, 228, 239, 242, 255, 464, 478, 530], "q = (0, 0, 1/2)": [60, 61, 76, 79, 84, 99, 106, 113, 128, 136, 155, 171, 196, 204, 211, 218, 220, 228, 238, 247, 247, 480, 486, 519]}, "dispersion_cm-1": {"(ζ, 0, 0)": {"ζ = 0": [0, 0, 0, 74, 75, 101, 102, 106, 110, 166, 166, 193, 201, 205, 209, 223, 225, 227, 227, 237, 241, 458, 476, 510], "ζ = 1/4*": [20, 21, 33, 74, 75, 96, 102, 104, 108, 168, 170, 192, 198, 203, 209, 220, 226, 227, 234, 237, 241, 459, 477, 513], "ζ = 1/2*": [38, 39, 64, 72, 73, 86, 96, 99, 105, 167, 178, 184, 192, 206, 212, 219, 226, 228, 238, 241, 245, 462, 477, 520], "ζ = 3/4*": [51, 54, 68, 69, 77, 85, 94, 96, 107, 152, 180, 185, 191, 211, 214, 217, 226, 228, 239, 241, 252, 463, 478, 527], "ζ = 1": [58, 60, 66, 67, 74, 84, 94, 97, 123, 135, 180, 187, 191, 213, 216, 216, 226, 228, 239, 242, 255, 464, 478, 530]}, "(0, ζ, 0)": {"ζ = 0": [0, 0, 0, 74, 75, 101, 102, 106, 110, 166, 166, 193, 201, 205, 209, 223, 225, 227, 227, 237, 241, 458, 476, 510], "ζ = 1/4*": [38, 41, 62, 74, 82, 93, 94, 112, 112, 157, 169, 188, 194, 204, 209, 221, 225, 225, 229, 241, 245, 462, 485, 514], "ζ = 1/2*": [57, 67, 71, 72, 91, 97, 107, 110, 120, 144, 160, 179, 185, 205, 208, 219, 223, 227, 239, 244, 250, 467, 495, 520], "ζ = 3/4*": [63, 66, 66, 76, 78, 86, 97, 101, 127, 144, 167, 181, 189, 208, 209, 219, 223, 230, 242, 244, 251, 467, 486, 526], "ζ = 1": [58, 60, 66, 67, 74, 84, 94, 97, 123, 135, 180, 187, 191, 213, 216, 216, 226, 228, 239, 242, 255, 464, 478, 530]}, "(0, 0, ζ)": {"ζ = 0": [0, 0, 0, 74, 75, 101, 102, 106, 110, 166, 166, 193, 201, 205, 209, 223, 225, 227, 227, 237, 241, 458, 476, 510], "ζ = 1/8*": [21, 23, 36, 75, 77, 94, 102, 106, 112, 163, 168, 191, 201, 204, 207, 223, 225, 226, 229, 239, 242, 461, 478, 512], "ζ = 1/4*": [39, 44, 66, 78, 82, 88, 100, 107, 114, 156, 170, 183, 197, 207, 207, 222, 222, 225, 233, 243, 245, 469, 481, 515], "ζ = 3/8*": [53, 58, 72, 79, 88, 97, 102, 112, 114, 146, 163, 173, 195, 205, 210, 220, 220, 228, 236, 245, 247, 477, 485, 518], "ζ = 1/2": [60, 61, 76, 79, 84, 99, 106, 113, 128, 136, 155, 171, 196, 204, 211, 218, 220, 228, 238, 247, 247, 480, 486, 519]}}, "density_of_states": {"bin_width_cm-1": 40, "percent_of_modes": [1, 18, 16, 6, 13, 25, 8, 0, 0, 0, 0, 4, 6, 2]}, "mean_frequency_cm-1": 197, "mean_frequency_by_element_cm-1": {"Zn": 148, "Sn": 144, "As": 174, "N": 469}, "debye_temperature_of_the_mean_frequency_K": 377, "widest_gap_cm-1": 202, "branch_groups": [{"branches": 21, "range_cm-1": [0, 256], "kinetic_energy_percent": {"As": 43, "Sn": 28, "Zn": 28}}, {"branches": 2, "range_cm-1": [458, 495], "kinetic_energy_percent": {"N": 94}}, {"branches": 1, "range_cm-1": [510, 530], "kinetic_energy_percent": {"N": 95}}], "zero_point_energy_meV_per_atom": 36.6, "vibrational_free_energy_meV_per_atom": {"50 K": 36, "100 K": 32, "200 K": 13, "298 K": -16, "600 K": -146, "1000 K": -377}, "vibrational_entropy_J_per_K_mol_atoms": {"50 K": 3.9, "100 K": 11.4, "200 K": 23.8, "298 K": 32.5, "600 K": 49.0, "1000 K": 61.6}, "isochoric_heat_capacity_J_per_K_mol_atoms": {"50 K": 7.2, "100 K": 14.6, "200 K": 20.6, "298 K": 22.7, "600 K": 24.3, "1000 K": 24.7}, "isochoric_specific_heat_at_298_K_J_per_g_K": 0.299, "mean_on_site_force_constant_N_per_m": {"Zn": 103, "Sn": 192, "As": 153, "N": 188}, "rms_displacement_along_one_axis_at_298_K_Å": {"Zn": 0.103, "Sn": 0.088, "As": 0.089, "N": 0.086}, "rms_displacement_along_one_axis_at_0_K_Å": {"Zn": 0.047, "Sn": 0.037, "As": 0.041, "N": 0.055}, "rms_displacement_by_axis_at_298_K_Å": {"Zn": {"a": 0.107, "b": 0.102, "c": 0.105}, "Sn": {"a": 0.084, "b": 0.089, "c": 0.089}, "As": {"a": 0.092, "b": 0.088, "c": 0.088}, "N": {"a": 0.084, "b": 0.087, "c": 0.088}}}, "structure": {"cell": {"a": 12.356, "b": 5.621, "c": 5.576, "beta": 116.45}, "sites": [["Zn", "4c", 0.1066, 0, 0.8103], ["Sn", "4c", 0.1169, 0.4271, 0.3949], ["As", "2a", 0, 0.7284, 0], ["As", "4c", 0.2488, 0.7098, 0.7829], ["N", "2b", 0, 0.2142, 0.5]], "relaxed_in": "r²SCAN", "starting_structure": "a calculated one from the Open Quantum Materials Database"}, "ground_state": {"method": "r²SCAN", "program": "dft", "energy_above_hull_meV_per_atom": 92, "magnetic_order": "none"}, "notes_on_the_results": {"notes": ["For the interpolation, each force constant is shared among its pair's periodic images, with weights that fall as the seventh power of their distance, and the shares are then adjusted to meet Born and Huang's conditions of rotational invariance and zero stress. That leaves the modes at the superlattice's own wavevectors as they were calculated.", "The zone's boundary is listed only where a wave doubles the cell. The softest mode there has 47% of its kinetic energy on Sn, 41% on As and 11% on Zn.", "It's calculated as a metal, without LO–TO splitting, so if the real crystal has a gap, the top of each band of modes may be too low.", "The dispersion's lines are in the reciprocal axes of the conventional cell, and run from Γ up to the wave that doubles the primitive cell. A point with * is interpolated, which is least sure for the lowest branches, and can make a real mode imaginary, or an imaginary one real.", "The remaining notes are on the crystal's structure and ground state.", "The ground state's bands, in r²SCAN, touch or overlap only slightly, and that functional can close a real gap."]}, "run_times": {"this_property": ["r²SCAN single point, 114 runs: from 22 s (8 atoms, 600 k-points) to 89 s (16 atoms, 300 k-points) on 16 vCPUs (AMD EPYC), summing to 1.7 h.", "phonopy, phonon spectrum and thermal properties from given force constants (8 atoms): 2 s on 4 vCPUs (AMD EPYC).", "phonopy, phonon spectrum and thermal properties from given force constants (8 atoms): 2 s on 1 vCPU (Intel Xeon).", "phonopy, phonon density of states from given force constants (8 atoms): 1 s on 1 vCPU (Intel Xeon).", "phonopy, phonon dispersion from given force constants (8 atoms): 1 s on 1 vCPU (Intel Xeon).", "Together these used 27 vCPU-hours."]}}